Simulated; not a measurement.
{"film": "PtSi", "face": "PtSi(011)", "precursor": "Pt(acac)2", "co_reactants": ["Si3H8"], "abbreviations": {"Hacac": "acetylacetone (enol), C5H8O2", "acac": "acetylacetonate, C5H7O2"}, "about": "A calculated cycle of thermal atomic layer deposition (ALD), in growth on one face of the film itself, so it says nothing of nucleation on another material. Its values are calculated, and use a measurement only where they say so. The precursor and the process may never have been tried, and volatility wasn't calculated. * marks an adsorbed species, (g) a gas and (s) a solid. Formulas show which atoms are joined, and no multiple bonds.", "caveat": "In rev-vdW-DF2's tests of this slab with Cl, CO and an adatom, a finer k-mesh than the energies' moved an energy of adsorption by up to 0.02 eV (1.4%), and more held layers by 0.11 eV (9.7%), where the percentages are of those energies' mean size.", "series": ["Thermal ALD on PtSi(011) with Si3H8, in which the metal's precursor changes", "Thermal ALD on PtSi(011) from Pt(acac)2, in which the co-reactant changes", "Thermal ALD from Pt(acac)2 and Si3H8, in which the film or its face changes"], "conditions": "Pt(acac)2 at 10 Pa for 2 s, then Si3H8 at 100 Pa for 10 s, each followed by 5 s in vacuum.", "method": {"slab": "The slab was cut from the crystal at rev-vdW-DF2's lattice (a = 5.657, b = 3.626, c = 5.967 Å), and is 8.2 Å thick, with its lowest 50% of atoms held and Si outermost. In rev-vdW-DF2 it had the lowest surface energy of 37 endings of 9 low-index faces that aren't polar, each in its smallest cell, at chemical potentials midway between those of the film's equilibria with its two neighbouring solids.", "dft": "Plane-wave PAW DFT in our DFT code. Each adsorbed fragment and each step was calculated alone on a slab about 11 to 14 Å wide. Learned potentials proposed poses and paths, and rev-vdW-DF2 gave the structures and the adsorbates' harmonic vibrations. r²SCAN+rVV10, optB88-vdW and RPBE are single points on those. optB88-vdW is close kin to rev-vdW-DF2, so their agreement shows little. RPBE has no dispersion, and can leave a molecule unbound on those structures, which acts as a false barrier to its landing, so its kinetics means little for bulky precursors.", "network": "The steps were listed by rule: the loss of each ligand, the scissions of small fragments, chosen transfers of H and of ligands, and the ways to volatile products. A step outside that list may be faster. A metal complex or silane that any of our cycles doses is taken only in the pose in which it lands, even where a step makes it on the face. Some have a form that is lower by 0.2 to about 2 eV, so such a step can be far too slow. A larger ligand breaks down only by the one or two routes that a rough search with the learned potential PET-MAD found easiest, and takes H in one order. That choice matters: for one Ru precursor, adding other cycles' carbon fragments cut the growth 7 to 600 times, and the precursor's own deposition thousands of times.", "rates": "Harmonic transition-state theory, on the adsorbates' own modes less a saddle's lowest, with those under 50 cm⁻¹ raised to that, and ideal gases with their full entropy. There's no tunnelling, and equivalent paths count once. Diffusion and a molecule's landing in its adsorbed state are assumed to have no barrier. An atom joins or leaves a solid, with no barrier, as a bare adatom. On a flat face a lone one usually lies well above the solid, so the last ligand may leave more easily at a real step or island. A metal atom can also do so with one of the face's O, as at a kink, and in a further run with one halogen. Either can give etching, which may or may not be real. Where DFT's layers of a compound film's own elements, or of Al or Zn, gather into islands, atoms also pass straight between those and the solids, which can speed etching as well as growth, though a step's values are a lone adatom's. Other atoms first have to leave theirs.", "simulation": "Our own mean-field rate equations, with 15 sites a nm² and nothing fitted to measurements, ran from the clean face for up to 100 cycles. Residues can go on building up for thousands, so even a growth that isn't marked as still changing may later fall, or stop. By-products never return, one with a metal, Si or B but no C or H leaves no faster than its vapour pressure in that functional allows (where it isn't also a reactant, and the calculated solids and 100 Pa of O2 can make it up; RPBE's is often many powers of ten above the others', and can give false etching), and the face keeps its structure. In a cycle, residues stay on top and block the face, and a solid that their chemical potentials favour is only noted. The precursor was also run by itself, on the steps that all its cycles on this face share, and once more with its metal's carbides, nitrides, oxides and phosphides free to grow and one atomic layer of the film within reach. Any carbon of its own can also become graphite, with no barrier, in a third such run, and in no other. In those three its own O, and its N except on a nitride, are crowded as its other fragments are. No other solid has a surface of its own, so the model can miss the growth of an oxide that ends a real window. The cycles ended sooner only where they repeated exactly, or were very slow to integrate. Any others are marked as still changing if their deposit varied by over 5% plus 0.005 atoms a nm² in the last 30, unless they swing. A swing's mean can depend on the time steps. The metal and each calculated compound of the film's two elements can grow, with no barrier to nucleation or to mixing, though a bare metal atom reaches a compound only through its pure solid, and one atomic layer of the earlier film can react in each cycle, or in the whole of a reactant's run by itself. Many windows rest on that depth. Pt2Si3 is left out, as it's unstable to PtSi and Si at 300 °C in all four functionals. Si or B that nothing takes up stays adsorbed, so its dose limits itself by assumption. Bare foreign adatoms that are under 1e-20 a site name no solid, unless the face also holds islands of them, or bare carbon chains.", "crowding": "A fragment's binding weakens as in DFT's layers of it, or of one with the same two or more atoms other than H, and steeply beyond the densest, which a small cell can make too sharp for a large ligand. Any other, and NH3, is raised by the layer's spreading pressure times its van der Waals footprint, and if it's volatile by at most its binding. Any attraction in DFT's layers is left out, unless single atoms gather into islands. A gas with a calculated vapour pressure counts as volatile above 1e-4 Pa, a sharp switch that can itself start or stop the growth. Only this cycle's own layers lend their curves, so another cycle on this face may crowd the same fragment differently. A molecule that may lie on top of the layer takes almost no room, so one that evaporates slowly can pile up past a layer. A metal complex's saddle is raised as its reactants are, and any other by the mean of its two sides. There are no hydrogen bonds between unlike species, so NH3 and H2O are hindered too much. In 5678 of our rev-vdW-DF2 calculations of a fragment or a saddle in a layer of another, made after this rule was chosen, the mean rise was 0.52 eV, and 0.80 eV by this rule, whose mean error was 0.50 eV (77% of the rises' mean size). 40% of those layers were of O, CO, Cl or F, and 75% on pure metals. A full layer can jam, since a step's products need their whole size in it, which can give a false lack of growth. Growth can be very sensitive to those sizes: making one residue 7% smaller cut one cycle's a hundredfold, and giving fragments that differ only in H their own sizes, in place of one, moved some onsets by over 200 K, in several functionals alike. The model also assumes that H crowds only H, that bare metal atoms crowd only each other, that a co-reactant's own O, N, halogen, Si, B, Al or Zn species crowd only each other (but for O beside a halide or oxide precursor), and that all the rest crowd each other. In DFT's layers those groups do crowd each other. The assumption stands in for a real layer's defects and for reactions on top of it, so the groups' amounts can add up to more than a real face holds. One further run has a single group. Where a layer was calculated in two cells, and its lone fragment binds more strongly in the wider one than in the narrower, that gain is left out, as is any smaller repulsion."}, "checks_against_measurements": ["This model missed our pass mark against published processes (70% of each outcome right, and temperatures within 50 K, better than guessing their median and 75% in order). So did an earlier version, whose cases guided its changes. It ran at its own doses, on flat faces, and is fitted to no case, but wasn't built blind to any. Growth counted, self-limited or not, at any temperature that the paper tried, unless one foreign solid stayed favoured. The figures are rev-vdW-DF2's. Its new cases are too few for a pass. Of 6 processes that grew the metal, it grew it in 3, but all of those are just old cases with one more dose. In 6 that grew an oxide or a nitride, it grew no metal, but nothing else either. For 7 precursors, its temperatures of decomposition were a mean 219 K from the published ones (42% of the absolute temperature; +162 K with its sign), or 120 K (23%; +40 K) if their carbon can become graphite, against 85 K for guessing their median. Many of the published ones are only upper bounds, and one is disputed. On the old cases, which are no test of the changes, it grew the metal in 19 of the 24 that did (RPBE in 4, and rev-vdW-DF2 in 2 if every adsorbate crowds every other), and wrongly in 3 of the 11 that didn't. It was off by 78 K (16%; +58 K) in 18 lowest reported temperatures of growth, against 47 K for guessing, and by 267 K (50%; +255 K) in 8 of decomposition, or 126 K (24%; +37 K) with graphite, against 86 K. Temperatures outside 50 to 650 °C count as those ends, and without graphite 9 of the 15 precursors didn't decompose below 650 °C. Most of the processes that grew the metal burn the ligands of Ru, Rh or Ir, and none confirms the model's growth from a chloride, or of a silicide or an aluminide.", "Against the tabulated enthalpies of 26 whole reactions of 12 precursors (halides, carbonyls and RuO₄), for each molecule of precursor, the mean absolute error was 1.57 eV (47% of the mean size) in rev-vdW-DF2, 1.59 (47%) in r²SCAN+rVV10, 1.94 (57%) in optB88-vdW and 1.76 (52%) in RPBE. Every one was too far uphill in every method, so the methods' spread doesn't show this error. VASP repeated three of them in all but RPBE, and was a further 0.05 to 0.36 eV uphill (2% to 13% of the error). In rev-vdW-DF2, 93 differences between them of over 0.3 eV (5.1 on average) were 15% off, and 95% had the right sign. So rev-vdW-DF2 missed our pass mark (0.5 eV and 15%). For 3 that burn two precursors' ligands, the mean absolute error was 5.53 eV (8.9% of the mean size) in rev-vdW-DF2, 4.46 (7.1%) in r²SCAN+rVV10, 5.67 (9.1%) in optB88-vdW and 4.88 (7.8%) in RPBE. So rev-vdW-DF2 missed our pass mark (the same).", "Against 15 barriers of small molecules on Ru, Rh, Ir and NiAl, derived from measurements (three are those of functionals that match molecular beams, one of them RPBE), the mean absolute error was 0.41 eV (46% of the mean size) in rev-vdW-DF2, 0.50 (55%) in r²SCAN+rVV10, 0.35 (39%) in optB88-vdW and 0.16 (18%) in RPBE. On average rev-vdW-DF2 put the 7 from the gas 0.56 eV (77%) too low, the 5 splittings on the surface 0.29 eV (31%) too low and the 3 recombinations 0.28 eV (22%) too high. In rev-vdW-DF2, 29 differences between them of over 0.2 eV (0.87 on average) were 58% off, and 86% had the right sign. So rev-vdW-DF2 missed our pass mark (0.2 eV and 25%, with differences under 50% off and 85% right in sign). RPBE met it. Trends between faces are barely tested. No measured case had a halogen, a precursor or a large ligand, or was on Mo or a silicide.", "Against 9 binding energies of H, O and small molecules on Ru, Rh and Ir, derived from measurements, the mean absolute error was 0.33 eV (29% of the mean size) in rev-vdW-DF2, 0.49 (43%) in r²SCAN+rVV10, 0.33 (29%) in optB88-vdW and 0.29 (25%) in RPBE. In rev-vdW-DF2, all of them were too strong. RPBE's error is mostly that of NH₃ and two alkanes, which it binds too weakly or not at all. In rev-vdW-DF2, 7 differences between them of over 0.2 eV (0.61 on average) were 25% off, and 100% had the right sign. So rev-vdW-DF2 missed our pass mark (0.2 eV and 25%, with differences under 50% off and 85% right in sign). Trends between faces are barely tested. No measured case had a halogen, a precursor or a large ligand, or was on Mo or a compound."], "this_network": {"fragments": 70, "steps": {"with a saddle": 96, "with no saddle on their lowest proposed path": 2, "with an estimated top": 1, "dropped, since a fragment of theirs falls apart by itself": 1}, "layers": 15}, "how_steps_are_given": "Each functional's list is the reaction energy and the barrier (electronic, in eV), and log10 of the rate constant per second at 200, 300 and 400 °C. All are for the bare face, and count from reactants that lie apart, so crowding changes them. A rate is the constant times each reactant's coverage, and a landing's is for one site at its dose's pressure. The bonds and the prefactor are rev-vdW-DF2's, and the prefactor goes with the electronic barrier at 300 °C. The lists of fastest steps rank only scissions, chosen transfers and desorption, and not additions or most other reverse steps, which may be faster.", "cycle": {"simulation": "rev-vdW-DF2's at 400 °C", "outcome": "no growth of PtSi, with solid SiO2 favoured", "route": "A closed route for one unit of film, which doesn't run at any useful rate. It's pieced together from the commonest steps in any of that simulation's cycles, with a preference for taking up a co-reactant and for ordinary by-products.", "net": {"reaction": "Pt(acac)2(g) + 1/3 Si3H8(g) → PtSi(s) + 2 CH3C(O)CHCCH2(g) + 1/3 H2(g) + 2 H2O(g)", "electronic energy, and free energy at 200, 300 and 400 °C with each gas at 1 bar, in eV": {"rev-vdW-DF2": [0.74, -1.86, -2.37, -2.87], "r²SCAN+rVV10": [0.88, -1.72, -2.23, -2.73], "optB88-vdW": [0.96, -1.63, -2.14, -2.64], "RPBE": [0.4, -2.2, -2.71, -3.21]}, "agreement": "The functionals agree on the sign at 300 °C, where they differ by up to 0.57 eV, or 24% of its mean size.", "by_other_methods": {"about": "Enthalpy at 298 K, partly from measurement. The gases and the solid's free atoms are in each method, in Gaussians, with rev-vdW-DF2's vibrations. The atoms condense by their elements' measured enthalpies of sublimation (CRC Handbook, 2000), and a compound forms from its elements in rev-vdW-DF2. It has no spin–orbit coupling, whose lowering of a heavy atom would put deposition further downhill. No rate or simulation uses it. Against the tabulated enthalpies of 12 reductions of gaseous halides and oxides by H₂, the mean absolute error was 0.46 eV (20% of the mean size) in ωB97M-V, 0.55 (23%) in ωB97M(2) and 0.35 (15%) in CCSD(T). So ωB97M-V missed our pass mark (0.5 eV and 15%). On the 26 reactions by which the slabs' methods were checked, the mean absolute error was 0.72 eV (21% of the mean size) in ωB97M-V, 0.85 (25%) in ωB97M(2) and 0.32 (9.4%) in CCSD(T). On the 3 that burn ligands, the mean absolute error was 1.68 eV (2.7% of the mean size) in ωB97M-V, 1.68 (2.7%) in ωB97M(2) and 0.32 (2.1%) in CCSD(T) (on the 1 that gave a value). No scored case had Rh or Ir.", "enthalpy_at_25_°C_eV": {"CCSD(T)": -0.01, "ωB97M-V": -0.07, "ωB97M(2)": 0.41}}}, "doses": [{"dose": "Pt(acac)2", "sum": "Pt(acac)2(g) + Si* → PtSi(s) + 2 CH3C(O)CHCCH2(g) + 1/3 H2(g) + 4/3 H* + 2 O*", "steps": [{"step": "Pt(acac)2(g) → Pt(acac)2*", "rev-vdW-DF2": [-2.11, 0.0, 3.6, 3.6, 3.5], "r²SCAN+rVV10": [-2.62, 0.0, 3.6, 3.6, 3.5], "optB88-vdW": [-2.31, 0.0, 3.6, 3.6, 3.5], "RPBE": [-0.41, 0.0, 2.7, 2.1, 1.7]}, {"step": "Pt(acac)2* → Pt(acac)* + acac*", "note": "Its top is the highest of several saddles.", "rev-vdW-DF2": [-3.31, 0.2, 9.6, 9.9, 10.1], "r²SCAN+rVV10": [-3.7, 0.18, 9.8, 10.1, 10.3], "optB88-vdW": [-3.17, 0.3, 8.6, 9.1, 9.4], "RPBE": [-2.72, 0.82, 3.0, 4.5, 5.5], "bonds_at_the_saddle": "Pt–O 2.01 Å", "log10_prefactor": 11.7}, {"step": "Pt(acac)* → Pt* + acac*", "rev-vdW-DF2": [0.43, 0.53, 7.5, 8.5, 9.2], "r²SCAN+rVV10": [0.45, 0.6, 6.8, 7.9, 8.7], "optB88-vdW": [0.39, 0.48, 8.0, 8.9, 9.6], "RPBE": [0.25, 0.52, 7.6, 8.6, 9.3], "bonds_at_the_saddle": "Pt–C 2.99 Å", "log10_prefactor": 13.2}, {"step": "acac* → CH3C(O)CHC(CH2)O* + H*", "times": "2", "rev-vdW-DF2": [-0.62, 0.39, 8.8, 9.3, 9.7], "r²SCAN+rVV10": [-0.81, 0.37, 9.1, 9.5, 9.9], "optB88-vdW": [-0.57, 0.42, 8.5, 9.1, 9.5], "RPBE": [-0.26, 0.7, 5.5, 6.6, 7.4], "bonds_at_the_saddle": "C–H 1.44 Å", "log10_prefactor": 12.8}, {"step": "CH3C(O)CHC(CH2)O* → CH3C(O)CHCCH2* + O*", "times": "2", "rev-vdW-DF2": [0.16, 1.34, -0.2, 2.3, 4.0], "r²SCAN+rVV10": [0.13, 1.38, -0.6, 2.0, 3.7], "optB88-vdW": [0.03, 1.33, 0.0, 2.5, 4.2], "RPBE": [-0.22, 1.09, 2.5, 4.5, 5.9], "bonds_at_the_saddle": "C–O 2.31 Å", "log10_prefactor": 14.1}, {"step": "CH3C(O)CHCCH2* → CH3C(O)CHCCH2(g)", "times": "2", "rev-vdW-DF2": [3.31, 3.31, -14.2, -8.3, -4.1], "r²SCAN+rVV10": [3.77, 3.77, -19.2, -12.4, -7.6], "optB88-vdW": [3.33, 3.33, -14.5, -8.5, -4.3], "RPBE": [2.27, 2.27, -3.2, 0.8, 3.6], "log10_prefactor": 20.8}, {"step": "2 H* → H2*", "times": "1/3", "rev-vdW-DF2": [1.66, -3.5, -0.6, 1.4], "r²SCAN+rVV10": [1.59, 1.9, -6.1, -2.7, -0.3], "optB88-vdW": [1.2, 1.7, -4.0, -1.0, 1.1], "RPBE": [1.2, 1.7, -3.9, -0.9, 1.2], "bonds_at_the_saddle": "H–H 0.98 Å", "log10_prefactor": 14.0}, {"step": "H2* → H2(g)", "times": "1/3", "rev-vdW-DF2": [0.05, 0.05, 11.8, 11.7, 11.6], "r²SCAN+rVV10": [0.05, 0.05, 11.8, 11.8, 11.7], "optB88-vdW": [0.07, 0.07, 11.6, 11.5, 11.5], "RPBE": [-0.01, 0.0, 12.4, 12.3, 12.1], "log10_prefactor": 12.2}, {"step": "Pt* → Pt(s)", "reaction_energy_eV": {"rev-vdW-DF2": -0.51, "r²SCAN+rVV10": -0.51, "optB88-vdW": -0.49, "RPBE": -0.42}}, {"step": "Pt(s) + Si* → PtSi(s)", "reaction_energy_eV": {"rev-vdW-DF2": -1.54, "r²SCAN+rVV10": -1.6, "optB88-vdW": -1.52, "RPBE": -1.53}}]}, {"dose": "Si3H8", "sum": "1/3 Si3H8(g) + 4/3 H* + 2 O* → 2 H2O(g) + Si*", "steps": [{"step": "Si3H8(g) → Si3H8*", "times": "1/3", "rev-vdW-DF2": [-0.48, 0.0, 4.9, 4.9, 4.8], "r²SCAN+rVV10": [-0.51, 0.0, 4.9, 4.9, 4.8], "optB88-vdW": [-0.59, 0.0, 4.9, 4.9, 4.8], "RPBE": [0.3, 0.3, -2.2, -1.4, -0.8]}, {"step": "Si3H8* → SiH3SiHSiH3* + H*", "times": "1/3", "rev-vdW-DF2": [-1.47, 0.15, 11.3, 11.4, 11.5], "r²SCAN+rVV10": [-1.77, 0.09, 12.0, 12.0, 12.0], "optB88-vdW": [-1.42, 0.21, 10.6, 10.9, 11.1], "RPBE": [-1.44, 0.19, 10.9, 11.1, 11.3], "bonds_at_the_saddle": "Si–H 1.73 Å", "log10_prefactor": 12.8}, {"step": "SiH3SiHSiH3* → SiH3SiH* + SiH3*", "times": "1/3", "rev-vdW-DF2": [-0.45, 0.68, 5.0, 6.2, 7.1], "r²SCAN+rVV10": [-0.47, 0.74, 4.3, 5.7, 6.6], "optB88-vdW": [-0.36, 0.77, 4.0, 5.4, 6.4], "RPBE": [-0.23, 0.98, 1.8, 3.6, 4.9], "bonds_at_the_saddle": "Si–Si 3.04 Å", "log10_prefactor": 12.2}, {"step": "SiH3SiH* → SiH3* + SiH*", "times": "1/3", "rev-vdW-DF2": [-0.47, 0.46, 8.1, 8.9, 9.4], "r²SCAN+rVV10": [-0.57, 0.38, 8.9, 9.6, 10.0], "optB88-vdW": [-0.45, 0.5, 7.7, 8.5, 9.1], "RPBE": [-0.52, 0.35, 9.2, 9.8, 10.2], "bonds_at_the_saddle": "Si–Si 2.65 Å", "log10_prefactor": 12.9}, {"step": "SiH3* → SiH2* + H*", "times": "2/3", "rev-vdW-DF2": [-0.28, 0.72, 4.3, 5.6, 6.5], "r²SCAN+rVV10": [-0.41, 0.74, 4.1, 5.4, 6.3], "optB88-vdW": [-0.21, 0.81, 3.4, 4.8, 5.8], "RPBE": [-0.11, 0.95, 1.8, 3.5, 4.7], "bonds_at_the_saddle": "Si–H 1.77 Å", "log10_prefactor": 11.9}, {"step": "SiH2* → SiH* + H*", "times": "2/3", "rev-vdW-DF2": [-0.39, 0.61, 7.3, 8.3, 9.0], "r²SCAN+rVV10": [-0.42, 0.65, 6.9, 8.0, 8.7], "optB88-vdW": [-0.35, 0.68, 6.6, 7.7, 8.5], "RPBE": [-0.4, 0.62, 7.3, 8.3, 9.0], "bonds_at_the_saddle": "Si–H 1.89 Å", "log10_prefactor": 13.7}, {"step": "SiH* → Si* + H*", "rev-vdW-DF2": [-0.32, 0.44, 9.1, 9.8, 10.3], "r²SCAN+rVV10": [-0.53, 0.49, 8.6, 9.4, 9.9], "optB88-vdW": [-0.29, 0.46, 8.8, 9.6, 10.1], "RPBE": [-0.44, 0.46, 8.8, 9.6, 10.1], "bonds_at_the_saddle": "Si–H 1.93 Å", "log10_prefactor": 13.6}, {"step": "H* + O* → OH*", "times": "2", "rev-vdW-DF2": [-0.42, 1.13, 1.7, 3.7, 5.2], "r²SCAN+rVV10": [-0.37, 1.33, -0.3, 2.0, 3.7], "optB88-vdW": [-0.32, 1.24, 0.6, 2.8, 4.4], "RPBE": [-0.47, 1.14, 1.7, 3.7, 5.1], "bonds_at_the_saddle": "O–H 1.67 Å", "log10_prefactor": 13.7}, {"step": "OH* + H* → H2O*", "times": "2", "rev-vdW-DF2": [1.58, 1.87, -7.1, -3.7, -1.3], "r²SCAN+rVV10": [1.81, 2.12, -9.7, -5.8, -3.1], "optB88-vdW": [1.65, 1.97, -8.1, -4.5, -2.0], "RPBE": [1.65, 2.0, -8.4, -4.8, -2.2], "bonds_at_the_saddle": "O–H 1.25 Å", "log10_prefactor": 12.8}, {"step": "H2O* → H2O(g)", "times": "2", "rev-vdW-DF2": [0.53, 0.53, 10.4, 11.2, 11.7], "r²SCAN+rVV10": [0.71, 0.71, 8.5, 9.7, 10.4], "optB88-vdW": [0.5, 0.5, 10.7, 11.5, 12.0], "RPBE": [0.16, 0.16, 13.0, 13.1, 13.1], "log10_prefactor": 15.9}]}]}, "competing_reactions": {"fastest_steps_of_each_reactant_and_ligand": {"Pt(acac)2*": [{"step": "Pt(acac)2* → Pt(acac)* + acac*", "values": "as above"}, {"step": "Pt(acac)2* → Pt(CH3C(O)CHC(CH2)O)(acac)* + H*", "rev-vdW-DF2": [-2.68, 0.94, 2.6, 4.0, 5.0], "r²SCAN+rVV10": [-3.15, 0.92, 2.8, 4.2, 5.2], "optB88-vdW": [-2.63, 1.07, 1.3, 2.9, 4.1], "RPBE": [-2.43, 1.63, -4.7, -2.0, -0.1], "bonds_at_the_saddle": "C–H 1.59 Å", "log10_prefactor": 12.3}, {"step": "Pt(acac)2* + H* → Pt(acac)* + Hacac*", "note": "Its top is the highest of several saddles.", "rev-vdW-DF2": [-2.72, -1.0, 1.2, 2.7], "r²SCAN+rVV10": [-2.95, 1.38, -2.6, -0.2, 1.6], "optB88-vdW": [-2.54, 1.33, -2.1, 0.3, 1.9], "RPBE": [-2.01, 1.97, -8.9, -5.3, -2.8], "bonds_at_the_saddle": "Pt–O 2.03 Å, O–H 2.60 Å", "log10_prefactor": 12.0}, {"step": "Pt(acac)2* → Pt(acac)2(g)", "rev-vdW-DF2": [2.11, 2.11, -4.2, -0.4, 2.3], "r²SCAN+rVV10": [2.62, 2.62, -9.6, -4.8, -1.5], "optB88-vdW": [2.31, 2.31, -6.3, -2.1, 0.8], "RPBE": [0.41, 0.41, 13.0, 13.1, 13.1], "log10_prefactor": 18.2}], "Si3H8*": [{"step": "Si3H8* → Si3H8(g)", "rev-vdW-DF2": [0.48, 0.48, 11.8, 12.5, 13.0], "r²SCAN+rVV10": [0.51, 0.51, 11.5, 12.3, 12.8], "optB88-vdW": [0.59, 0.59, 10.7, 11.6, 12.2], "RPBE": [-0.3, 0.0, 13.0, 13.1, 13.1], "log10_prefactor": 16.8}, {"step": "Si3H8* → SiH3SiHSiH3* + H*", "values": "as above"}, {"step": "Si3H8* → SiH3SiH2SiH2* + H*", "rev-vdW-DF2": [-1.37, 0.29, 9.2, 9.6, 9.9], "r²SCAN+rVV10": [-1.68, 0.18, 10.3, 10.5, 10.7], "optB88-vdW": [-1.32, 0.37, 8.2, 8.9, 9.3], "RPBE": [-1.36, 0.42, 7.7, 8.4, 8.9], "bonds_at_the_saddle": "Si–H 1.73 Å", "log10_prefactor": 12.1}], "acac*": [{"step": "acac* → CH3C(O)CHC(CH2)O* + H*", "values": "as above"}]}, "the_precursor_alone": {"about": "One dose and purge of the precursor on the clean face at 400 °C, in rev-vdW-DF2's simulation.", "gases_given_off_less_taken_up_per_nm2": {"H2(g)": 3.3, "Pt(acac)2(g)": -1.7, "CH3C(O)CHCCH2(g)": 1.4, "CH2CCHCCH(g)": 0.72, "CH2CHCHCCH2(g)": 0.052, "H2O(g)": 0.0069}, "left_on_each_nm2": {"O*": 3.7, "CH2C(O)CHC(CH2)O*": 0.83, "CHCCHCCH*": 0.4, "H*": 0.21, "OH*": 0.21, "CH2CCHCCH*": 0.079}, "one_of_its_routes": "5 PtSi(s) + Pt(acac)2(g) → Pt6Si5(s) + 2 CH3C(O)CHCCH2(g) + H2(g) + 2 O*", "steps": [{"step": "Pt(acac)2(g) → Pt(acac)2*", "values": "as above"}, {"step": "Pt(acac)2* → Pt(acac)* + acac*", "values": "as above"}, {"step": "Pt(acac)* → Pt* + acac*", "values": "as above"}, {"step": "acac* → CH3C(O)CHC(CH2)O* + H*", "times": "2", "values": "as above"}, {"step": "CH3C(O)CHC(CH2)O* → CH3C(O)CHCCH2* + O*", "times": "2", "values": "as above"}, {"step": "CH3C(O)CHCCH2* → CH3C(O)CHCCH2(g)", "times": "2", "values": "as above"}, {"step": "2 H* → H2*", "values": "as above"}, {"step": "H2* → H2(g)", "values": "as above"}, {"step": "Pt* → Pt(s)", "values": "as above"}, {"step": "6 PtSi(s) → Pt6Si5(s) + Si*", "reaction_energy_eV": {"rev-vdW-DF2": 0.8, "r²SCAN+rVV10": 0.7, "optB88-vdW": 0.73, "RPBE": 0.7}}, {"step": "Pt(s) + Si* → PtSi(s)", "values": "as above"}]}, "by_thermodynamics": {"about": "Each reactant's most favourable overall reaction by itself or with the film, whatever its rate, among the calculated solids and this network's gases, by rev-vdW-DF2's free energy at 300 °C.", "Pt(acac)2": {"reaction": "5 PtSi(s) + Pt(acac)2(g) → 3 Pt2Si(s) + 2 SiO2(s) + 13/2 C(s) + 7/2 CH4(g)", "electronic energy, and free energy at 200, 300 and 400 °C with each gas at 1 bar, in eV": {"rev-vdW-DF2": [-13.15, -14.18, -14.36, -14.52], "r²SCAN+rVV10": [-14.5, -15.54, -15.71, -15.87], "optB88-vdW": [-13.81, -14.85, -15.02, -15.18], "RPBE": [-11.57, -12.6, -12.78, -12.94]}, "agreement": "The functionals agree on the sign at 300 °C, where they differ by up to 2.93 eV, or 20% of its mean size."}, "Si3H8": {"reaction": "Si3H8(g) → 3 Si(s) + 4 H2(g)", "electronic energy, and free energy at 200, 300 and 400 °C with each gas at 1 bar, in eV": {"rev-vdW-DF2": [-0.87, -2.29, -2.55, -2.82], "r²SCAN+rVV10": [-0.72, -2.15, -2.41, -2.68], "optB88-vdW": [-0.78, -2.2, -2.47, -2.74], "RPBE": [-0.21, -1.63, -1.89, -2.16]}, "agreement": "The functionals agree on the sign at 300 °C, where they differ by up to 0.66 eV, or 28% of its mean size."}}, "decomposition_in_the_gas": {"method": "Single points in Gaussian bases in our DFT code, on PBE0-D3(BJ) structures, for the single steps that a search with the learned potential OrbMol-v2 found likeliest. Saddles have transition-state theory's rates, and bonds that break without one a ceiling, from rejoining at every collision. The rates are for 10 Pa of the vapour in 100 Pa of N2, and are forward ones alone, so less is lost where the products rejoin. Surfaces, chains and routes of several steps aren't counted, and can be far faster. Against 5 measured rates of silanes' and aluminium alkyls' eliminations at high pressure, the rates were off by a mean factor of 18.1 in ωB97M-V, 19.8 in PBE0-D3(BJ) and 86.0 in r²SCAN-D4. As free-energy barriers, in ωB97M-V, 8 differences between them of over 0.2 eV (0.68 on average) were 29% off, and 100% had the right sign. So ωB97M-V missed our pass mark (tenfold, with differences under 50% off and 85% right in sign). No transition metal's rate was checked, nor the slowing at low pressure. These rates aren't in the simulation.", "Pt(acac)2": {"fastest_at_400_°C": "Pt(acac)2 → Pt(acac)(CH3) + CH3C(O)CHCO", "log10 of a ceiling on the calculated channels' forward rate per second at 200, 300 and 400 °C": {"ωB97M-V": [-11.1, -5.2, -1.1], "PBE0-D3(BJ)": [-12.0, -6.0, -1.7], "r²SCAN-D4": [-11.6, -5.7, -1.6], "ωB97M(2)": [-12.4, -6.3, -2.0], "CCSD(T)": [-11.7, -5.7, -1.5]}}, "Si3H8": {"fastest_at_400_°C": "Si3H8 → SiH3SiH + SiH4", "log10 of a ceiling on the calculated channels' forward rate per second at 200, 300 and 400 °C": {"ωB97M-V": [-6.4, -2.3, 0.6], "PBE0-D3(BJ)": [-8.8, -4.2, -1.2], "r²SCAN-D4": [-8.9, -4.2, -1.1], "ωB97M(2)": [-6.9, -2.7, 0.2], "CCSD(T)": [-7.0, -2.7, 0.2]}}}}, "simulated_growth": {"about": "Simulated every 25 °C. Growth is the metal's atoms a nm² in the last cycle, and counts from 0.15. It's unlimited, as in chemical vapour deposition, if it's over 30 or if a dose of the precursor by itself still deposits over a quarter as much after 200 to 1,900 s of it, on the shared steps, which lack any traps or routes that this cycle's add. That deposit may then still be changing, by tenfold or more. What one reactant deposits otherwise is named at about that share, and etching is a net loss of the metal. Such rates assume an endless supply of gas. Self-limited growth needn't be saturated, since the cycle may clear the residues that stop a reactant by itself. A window is where growth is self-limited, the metal's share of the deposit is within 9 at.% of the film's, the precursor doesn't go on depositing with its residues, and no foreign solid is named. One is named only if it's favoured at the end of every dose (in unlimited growth, of the precursor's), among the elements and the incomplete set of compounds, nearly all binary, that were calculated. The face also has to hold over one atom a nm² of each of its foreign elements, even if only in whole ligands, so a solid may be favoured within a window too. Of several, the one that gains most for each of its atoms is named, though another may be more stable. All four functionals put every checked deposition from a halide, a carbonyl or RuO4 too far uphill, by about half of its enthalpy's mean size, so a lack of growth, or etching, may be false even where they agree.", "doubt": "The precursor's carbon has no sink in the model's main runs, so any that stays shuts the face, and limits the growth by assumption. A lack of deposition by the precursor alone, or a window's upper end, is therefore no sign that it's stable. In the other limit, if its carbon can also become graphite with no barrier, which may be too easy, the precursor alone still stops up to 650 °C in rev-vdW-DF2. Other residues, or fragments that don't reach bare C, can still shut the face, so that is no sign of stability either. Near or below the simulated amounts of O* and Si*, DFT's layers rebuild the face or react, so their saturation is unsure, and a real face may go on reacting.", "rev-vdW-DF2": {"outcomes": {"50 to 650 °C": "no growth of PtSi, with solid SiO2 favoured"}, "°C": [100, 150, 200, 250, 300, 350, 400], "Pt in a cycle": [0, 0, 0, 0, 0, 0, 0], "Si in a cycle": [0, 0, 0, 0, 0, 0, 0], "Pt from the precursor alone, with no sink for its carbon": [0, 0, 0, 0, 0, 0, 0], "Pt from the precursor alone, if its residues can form solids, and its carbon graphite, with no barrier": [0, 0, 0, 0, 0, 0, 0], "C left in broken ligands by its first dose": [14, 14, 13, 13, 13, 11, 6.7], "at_400_°C_where_the_cycles_give_no_growth": {"left_on_each_nm2": {"Si*": 16, "O*": 10, "CH2C(O)CHC(CH2)O*": 0.2}, "most_limiting_step": "CH3C(O)CHC(CH2)O* → CH3C(O)CHCCH2* + O*, in the dose and purge of Si3H8. Its barrier on the bare face is 1.34 eV. Made ten times faster both ways, it raises the growth a few cycles later from 4.2e-05 to 6.7e-05, the most of 2 tried that pile up no residue. Over the last 20 of 200 more cycles the mean growth is 0.00017 with that haste, and 1.1e-05 without."}}, "r²SCAN+rVV10": {"outcomes": {"50 to 650 °C": "no growth of PtSi, with solid SiO2 favoured"}, "°C": [100, 150, 200, 250, 300, 350, 400], "Pt in a cycle": [0, 0, 0, 0, 0, 0, 0], "Si in a cycle": [0, 0, 0, 0, 0, 0, 0], "Pt from the precursor alone, with no sink for its carbon": [0, 0, 0, 0, 0, 0, 0], "Pt from the precursor alone, if its residues can form solids, and its carbon graphite, with no barrier": [0, 0, 0, 0, 0, 0, 0], "C left in broken ligands by its first dose": [19, 17, 16, 15, 14, 14, 11], "at_400_°C_where_the_cycles_give_no_growth": {"left_on_each_nm2": {"Si*": 16, "O*": 7.1, "CH2C(O)CHC(CH2)O*": 1.6}, "most_limiting_step": "CH3C(O)CHC(CH2)O* → CH3C(O)CHCCH2* + O*, in the dose and purge of Si3H8. Its barrier on the bare face is 1.38 eV. Made ten times faster both ways, it raises the growth a few cycles later from 3.2e-05 to 0.00024, the most of 1 tried that pile up no residue. Over the last 20 of 200 more cycles the mean growth is 0.00033 with that haste, and 1e-05 without."}}, "optB88-vdW": {"outcomes": {"50 to 650 °C": "no growth of PtSi, with solid SiO2 favoured"}, "°C": [100, 150, 200, 250, 300, 350, 400], "Pt in a cycle": [0, 0, 0, 0, 0, 0, 0], "Si in a cycle": [0, 0, 0, 0, 0, 0, 0], "Pt from the precursor alone, with no sink for its carbon": [0, 0, 0, 0, 0, 0, 0], "Pt from the precursor alone, if its residues can form solids, and its carbon graphite, with no barrier": [0, 0, 0, 0, 0, 0, 0], "still_changing_in_the_last_cycle": "75 and 300 °C", "C left in broken ligands by its first dose": [19, 17, 16, 14, 13, 10, 5.0], "at_400_°C_where_the_cycles_give_no_growth": {"left_on_each_nm2": {"Si*": 16, "O*": 11}, "most_limiting_step": "None was found within a few cycles, but making CH3C(O)CHC(CH2)O* → CH3C(O)CHCCH2* + O* ten times faster both ways helps later. Over the last 20 of 200 more cycles the mean growth is 1.6e-05 with that haste, and 2.6e-06 without. No other step was followed so long."}}, "RPBE": {"outcomes": {"50 to 650 °C": "no growth of PtSi"}, "°C": [100, 150, 200, 250, 300, 350, 400], "Pt in a cycle": [0, 0, 0, 0, 0, 0, 0], "Si in a cycle": [0, 0, 0, 0, 0, 0, 0], "Pt from the precursor alone, with no sink for its carbon": [0, 0, 0, 0, 0, 0, 0], "Pt from the precursor alone, if its residues can form solids, and its carbon graphite, with no barrier": [0, 0, 0, 0, 0, 0, 0], "C left in broken ligands by its first dose": [0, 0, 0, 0, 0, 0, 0], "at_400_°C_where_the_cycles_give_no_growth": {"left_on_each_nm2": {"Si*": 10}, "most_limiting_step": "Pt(acac)2* → Pt(acac)* + acac*, in the dose and purge of Pt(acac)2. Its barrier on the bare face is 0.82 eV. Made ten times faster both ways, it raises the growth a few cycles later from 3.1e-05 to 0.00031, the most of 17 tried that pile up no residue. Over the last 20 of 200 more cycles the mean growth is 0.00027 with that haste, and 3.1e-05 without."}}, "rev-vdW-DF2, if every adsorbate crowds every other": {"50 to 650 °C": "no growth of PtSi, with solid SiO2 favoured"}}, "one_simulated_cycle": {"about": "Cycle 100 of rev-vdW-DF2's simulation at 400 °C, on each nm². Only the largest amounts are given.", "doses": [{"dose": "Pt(acac)2", "gases_given_off_less_taken_up": {}, "left_after_its_purge": {"Si*": 16, "O*": 10, "CH2C(O)CHC(CH2)O*": 0.2}, "change_in_solids": {}}, {"dose": "Si3H8", "gases_given_off_less_taken_up": {}, "left_after_its_purge": {"Si*": 16, "O*": 10, "CH2C(O)CHC(CH2)O*": 0.2}, "change_in_solids": {}}]}, "simulated_window_up_to_400_°C": {"rev-vdW-DF2": "none", "r²SCAN+rVV10": "none", "optB88-vdW": "none", "RPBE": "none", "agreement": "No functional has one.", "rev-vdW-DF2, if every adsorbate crowds every other": "none"}}